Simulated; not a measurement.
{"formula": "K2ScPuS4", "space_group": "P2/m", "property": "altermagnetism and spin splitting", "method": {"name": "r²SCAN+rVV10", "program": "dft", "known_error": "Its classing of a given order agreed with a second analysis for all 137 antiferromagnets in our tests, so it is as sure as the calculated order and structure."}, "notes": ["These values belong to the calculated collinear order, which may well not be the real one, and another order would have others.", "The values leave out spin–orbit coupling.", "The remaining notes are on the crystal's structure and ground state.", "A partly filled 5f shell has several states in r²SCAN, and a calculation can end in one that is up to 0.1 eV per atom above the lowest, with another gap and another ranking of the magnetic orders.", "The moments on plutonium are the spins alone, without the orbital moment, which opposes the spin and is usually as large or larger. The real moments on plutonium, and their order, may be quite different, or they may vanish. With five 5f electrons plutonium's real moment is about 1 μB at most, and with six it is zero, so a larger spin here doesn't mean a larger real moment.", "r²SCAN puts the filled 5f levels of plutonium too high and the empty ones too low, so the real gap may be much wider than r²SCAN's.", "With spin–orbit coupling a gap in r²SCAN+rVV10 is usually too narrow, so it needn't be nearer the real one than the gap without.", "r²SCAN+rVV10 can choose the wrong magnetic order, or give one to a crystal that really has none."], "values": {"is_altermagnet": false, "largest_spin_moment_within_a_sphere_μB": 4.68}, "structure": {"cell": {"a": 6.922, "b": 3.962, "c": 7.574, "beta": 107.42}, "sites": [["K", "1a", 0, 0, 0], ["K", "1e", 0.5, 0.5, 0], ["Sc", "1f", 0, 0.5, 0.5], ["Pu", "1g", 0.5, 0, 0.5], ["S", "2m", 0.2175, 0, 0.6964], ["S", "2n", 0.2478, 0.5, 0.2972]], "relaxed_in": "r²SCAN+rVV10", "starting_structure": "a calculated one from the Alexandria database"}, "ground_state": {"method": "r²SCAN+rVV10", "program": "dft", "energy_above_hull_meV_per_atom": 20, "magnetic_order": "antiferromagnetic"}, "notes_on_the_results": {"notes": ["In the calculated order, spins are opposed in all of the Pu–Pu pairs at 3.96 Å. The real crystal's pattern can be another.", "It isn't an altermagnet, since a translation takes one spin's atoms to the other's, which makes the two spins' bands the same at every k-point. None of the orders that were searched is one."]}}